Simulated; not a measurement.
{"formula": "LaPtGe", "space_group": "Imm2", "property": "optical response and colour of a metal", "method": {"name": "r²SCAN", "program": "dft", "known_error": "In our tests on 21 metals, its reflectance near 633 nm missed the measured one by 4 percentage points in the median, but by 19 to 28 in copper, TiN and AuAl₂, and in an earlier test by 38 in VN."}, "notes": ["The spectrum is that of independent particles, without local fields or spin–orbit coupling. The free electrons' damping isn't calculated, but taken as 0.1 eV. The transitions between bands are smeared by 0.1 eV, and their lifetimes, which would smooth peaks and dips, are left out.", "A reflectance is a flat surface's at normal incidence, and the colour is that of its mirror reflection in daylight. They and ε are means over polarisations. The film is free-standing and has that mean ε, and the sunlight is AM1.5G. The sphere is far smaller than the wavelength, and a value for a range is a mean over photon energy. The dip is the lowest clear local minimum from 390 to 750 nm, and its place is only rough.", "r²SCAN misplaces the f levels of La, so the transitions from or to them are unreliable.", "The lowest plasmon is taken as the first energy at which ε₁ rises through zero with an ε₂ under 2, or under 5 if that zero is sharp. The strongest peak of energy loss can lie far higher. Over 8 eV ε₁ often grazes zero, so the plasmon can be many eV wide, and another zero could have counted. Its energy hasn't been tested against measurement."], "caution": "The crystal's structure or ground state is in some doubt; see the notes after the results.", "values": {"unscreened_plasma_energy_of_free_electrons_eV": 2.83, "least_unscreened_plasma_energy_over_polarisations_eV": 2.34, "polarisation_of_plasmon_and_onset": "along a", "lowest_plasmon_eV": 13.51, "interband_onset_eV": null, "reflectance_percent": {"450 nm": 48, "550 nm": 45, "633 nm": 44, "650 nm": 45}, "permittivity_at_633_nm": {"ε1": 7.4, "ε2": 16}, "dip_in_reflectance": {"wavelength_nm": 570, "reflectance_percent": 44}, "interband_ε2": {"0.5 eV": 22, "0.75 eV": 30, "1 eV": 22, "1.25 eV": 25, "1.5 eV": 20, "2 eV": 15, "3 eV": 16, "5 eV": 10}, "colour_CIELAB": {"L*": 73, "a*": -1, "b*": -3, "C*": 3}, "sunlight_absorbed_by_an_opaque_piece_percent": 50, "daylight_through_a_10_nm_film_percent": 26, "width_of_hyperbolic_range_eV": 0.0, "absorption_of_a_small_sphere_in_water_um2_per_um3": {"400 to 700 nm": 12, "700 to 1350 nm": 5.4}, "mean_interband_ε2_from_800_to_2500_nm": 24}, "structure": {"cell": {"a": 4.522, "b": 7.508, "c": 7.692}, "sites": [["La", "2a", 0, 0, 0], ["La", "2b", 0, 0.5, 0.073], ["Pt", "4d", 0, 0.2187, 0.3663], ["Ge", "4d", 0, 0.3069, 0.7015]], "relaxed_in": "r²SCAN", "starting_structure": "a calculated one from the Alexandria database"}, "ground_state": {"method": "r²SCAN", "program": "dft", "energy_above_hull_meV_per_atom": 24, "magnetic_order": "none"}, "notes_on_the_results": {"notes": ["The free electrons' plasma energy is 2.83 eV (3.1 along a, 2.3 along b and 3.0 along c). The plasmon is given for light polarised along a, where the crystal conducts best. That polarisation's ε₁ first rises through zero at 0.54 eV, but with an ε₂ of 34 that is too damped to count as a plasmon. The lowest zero that is sharp, or has little loss, is the plasmon at 13.51 eV.", "Up to 8 eV, the mean ε₂ of the transitions between bands has local peaks of 30 at 0.8 eV and 19 at 2.5 eV. For light polarised along a, the ε₂ of the transitions between bands is already over 1 at 0.3 eV, the lowest energy that is looked at, so no onset is given. A clear window, in which it stays under 1 just above the plasmon, is looked for only where the plasmon lies under 5 eV.", "At 633 nm, depending on the polarisation, it reflects 44% along a, 48% along b and 41% along c, a contrast of 7 points.", "The absorption of a small sphere of it in water has no strong, clear peak between 0.5 and 5 eV, but rises to 48 μm² per μm³ by 5 eV. The sphere's plasmon needs ε₁ near −3.5 and a small ε₂.", "From 3.46 eV to 4.20 eV, ε₁ is negative for one polarisation and positive for another, and that is the widest of several such stretches. But to count as hyperbolic it has to be larger in size than ε₂ in both, and no such range is 0.05 eV wide. Within that stretch it comes nearest at 3.67 eV, where ε is 1.7 + 13i along a, −1.5 + 11i along b and 1.1 + 14i along c.", "The remaining notes are on the crystal's structure and ground state.", "The crystal lies 24 meV per atom above another structure of this formula, one from the Materials Project in space group I4_1md."]}, "run_times": {"this_property": ["r²SCAN single point with independent-particle optics (6 atoms, 500 k-points, 250-point k-mesh for the optics, 116 bands, k·p interpolation between the k-points): 1.8 min on 4 vCPUs (AMD EPYC)."]}}